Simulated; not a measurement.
{"formula": "Hf4GaGe7", "space_group": "I-4m2", "property": "electric field gradients and quadrupole couplings", "method": {"name": "r²SCAN", "program": "dft", "known_error": "In our tests on 74 crystals, 83 quadrupole couplings of various elements lay typically 10% from the measured ones, and within 25% four times in five, though small ones can be far off."}, "notes": ["The gradients are for atoms at rest. Vzz is the tensor's principal value of largest size. A coupling is the size of eQVzz/h, for the isotope's tabulated quadrupole moment Q (Stone, IAEA, INDC(NDS)-0833, 2021). A site's number counts its element's sites in the structure's order.", "Spin–orbit coupling is left out, which can move the gradients at and beside Hf. In our tests it moved some heavy elements' by next to nothing, and Bi's in Bi₂Se₃ by over half."], "values": {"sites": {"Hf1": {"Vzz_1e21_V_per_m2": -0.92, "asymmetry": 0.17, "isotope": "177Hf", "quadrupole_coupling_size_MHz": 74.8, "highest_NQR_line_MHz": 16.0}, "Hf2": {"Vzz_1e21_V_per_m2": -3.72, "asymmetry": 0.06, "isotope": "177Hf", "quadrupole_coupling_size_MHz": 303, "highest_NQR_line_MHz": 64.9}, "Ga": {"Vzz_1e21_V_per_m2": -5.83, "asymmetry": 0.0, "Vzz_axis": "along c", "isotope": "69Ga", "quadrupole_coupling_size_MHz": 24.1, "highest_NQR_line_MHz": 12.0}, "Ge1": {"Vzz_1e21_V_per_m2": -6.82, "asymmetry": 0.0, "isotope": "73Ge", "quadrupole_coupling_size_MHz": 32.3, "highest_NQR_line_MHz": 5.38}, "Ge2": {"Vzz_1e21_V_per_m2": -12.0, "asymmetry": 0.0, "isotope": "73Ge", "quadrupole_coupling_size_MHz": 56.9, "highest_NQR_line_MHz": 9.48}, "Ge3": {"Vzz_1e21_V_per_m2": -12.1, "asymmetry": 0.0, "isotope": "73Ge", "quadrupole_coupling_size_MHz": 57.4, "highest_NQR_line_MHz": 9.57}, "Ge4": {"Vzz_1e21_V_per_m2": 14.3, "asymmetry": 0.45, "isotope": "73Ge", "quadrupole_coupling_size_MHz": 67.6, "highest_NQR_line_MHz": 11.1}, "Ge5": {"Vzz_1e21_V_per_m2": 16.4, "asymmetry": 0.41, "isotope": "73Ge", "quadrupole_coupling_size_MHz": 77.7, "highest_NQR_line_MHz": 12.8}}}, "structure": {"cell": {"a": 3.768, "c": 29.854}, "sites": [["Hf", "4e", 0, 0, 0.1779], ["Hf", "4f", 0, 0.5, 0.0735], ["Ga", "2a", 0, 0, 0], ["Ge", "2b", 0, 0, 0.5], ["Ge", "2c", 0, 0.5, 0.25], ["Ge", "2d", 0, 0.5, 0.75], ["Ge", "4e", 0, 0, 0.3463], ["Ge", "4f", 0, 0.5, 0.5928]], "relaxed_in": "r²SCAN", "starting_structure": "a guess, made by putting other elements into another crystal's structure, and relaxing or resizing it with learned potentials"}, "ground_state": {"method": "r²SCAN", "program": "dft", "energy_above_hull_meV_per_atom": 0, "magnetic_order": "none"}, "notes_on_the_results": {"notes": ["By Löwdin's projections, Ga's p orbital along the axis of Vzz holds 0.85 electrons, and the two across it 0.66 each on average. These counts move charge from anions to cations, so they compare only between sites with like neighbours, and to about 0.03 electron. In our tests an imbalance of under 0.2 electron followed the gradient poorly.", "At Hf1, Hf2, Ge1, Ge2, Ge3, Ge4 and Ge5, a coarser mesh of k-points may change the gradient by up to a quarter, or by 0.04 × 10²¹ V/m² where it is small."]}, "run_times": {"this_property": ["r²SCAN single point with electric field gradients (12 atoms, 1,152 k-points): 29 s on 16 vCPUs (AMD EPYC).", "r²SCAN single point with electric field gradients (12 atoms, 400 k-points): 42 s on 4 vCPUs (AMD EPYC).", "r²SCAN single point (12 atoms, 400 k-points): 57 s on 4 vCPUs (AMD EPYC).", "Together these used 14 vCPU-minutes."]}}